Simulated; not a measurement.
{"formula": "ZrCo3Si2", "space_group": "P6/mmm", "property": "electric field gradients and quadrupole couplings", "method": {"name": "r²SCAN", "program": "dft", "known_error": "In our tests on 74 crystals, 83 quadrupole couplings of various elements lay typically 10% from the measured ones, and within 25% four times in five, though small ones can be far off."}, "notes": ["The remaining notes are on the crystal's structure and ground state.", "r²SCAN puts the magnetic metals Cr, Fe and Co too low in energy beside many of their compounds, so one that has been made can seem unstable, most of all where that element is among its competing phases."], "caution": "Some of these results are doubtful; see the notes after them.", "structure": {"cell": {"a": 4.964, "c": 3.535}, "sites": [["Zr", "1a", 0, 0, 0], ["Co", "3g", 0.5, 0, 0.5], ["Si", "2c", "1/3", "2/3", 0]], "relaxed_in": "r²SCAN", "starting_structure": "a calculated one from the Alexandria database"}, "values": {"sites": null}, "ground_state": {"method": "r²SCAN", "program": "dft", "energy_above_hull_meV_per_atom": 41, "magnetic_order": "none"}, "notes_on_the_results": {"notes": ["The gradients are for atoms at rest. Vzz is the tensor's principal value of largest size, in 10²¹ V/m², and η its asymmetry. C_Q is the size of eQVzz/h, for ⁵⁹Co, which has spin 7/2 and Q = +420 mb (Stone, IAEA, INDC(NDS)-0833, 2021). None is given as a value, since a gradient at Co didn't settle.", "The gradient at Co didn't settle, since its Vzz of about +0.21 changes by 0.06 on a coarser mesh of k-points.", "Vzz at other sites: Zr +1.78, Si −4.83.", "At another element's site that isn't called unsure, a coarser mesh of k-points may change the gradient by up to a quarter, or by 0.04 × 10²¹ V/m² where it is small.", "The remaining notes are on the crystal's structure and ground state.", "Another structure of this formula, one from Alexandria in space group C2/m, lies 14 meV per atom below the crystal."]}, "run_times": {"this_property": ["r²SCAN single point with electric field gradients, 2 runs (6 atoms): 22 s (3,042 k-points) and 36 s (6,647 k-points) on 4 vCPUs (Intel Xeon)."]}}